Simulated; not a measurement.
{"formula": "KLiCoCl4", "space_group": "P2_1/m", "property": "electric field gradients and quadrupole couplings", "method": {"name": "r²SCAN+U+rVV10 (U = 2.3 eV on Co)", "program": "dft", "known_error": "In our tests on 74 crystals, none a known magnet or with a U, 83 quadrupole couplings lay typically 10% from the measured ones, but small ones can be far off, and in four salts with nearly degenerate d orbitals Fe's Mössbauer splittings were mostly 1.6 to 3 times too large."}, "notes": ["The gradients are for atoms at rest. Vzz is the tensor's principal value of largest size. A coupling is the size of eQVzz/h, for the isotope's tabulated quadrupole moment Q (Stone, IAEA, INDC(NDS)-0833, 2021). A site's number counts its element's sites in the structure's order.", "The gradients are those of the magnetic state, whose order, uneven filling of the orbitals or slight distortion can give a site a gradient or an asymmetry that the structure's symmetry forbids. Where it makes a site's atoms differ, the largest is given. An NQR line leaves out the hyperfine field of that order, which would split it.", "The remaining notes are on the crystal's structure and ground state.", "In our tests on five chlorides and bromides, the gap in r²SCAN with a U was up to 1.5 eV too narrow.", "r²SCAN+U+rVV10 can choose the wrong magnetic order, or give one to a crystal that really has none."], "caution": "The crystal's structure or ground state is in some doubt; see the notes after the results.", "structure": {"cell": {"a": 6.138, "b": 6.948, "c": 8.204, "beta": 104.01}, "sites": [["K", "2e", 0.227, 0.25, 0.0744], ["Li", "2e", 0.288, 0.25, 0.6428], ["Co", "2e", 0.7959, 0.25, 0.6672], ["Cl", "2e", 0.5032, 0.25, 0.4392], ["Cl", "2e", 0.6157, 0.25, 0.883], ["Cl", "4f", 0.0508, 0.0057, 0.7227]], "relaxed_in": "r²SCAN+U+rVV10 (U = 2.3 eV on Co)", "starting_structure": "a calculated one from the Alexandria database"}, "values": {"sites": {"K": {"Vzz_1e21_V_per_m2": -1.24, "asymmetry": 0.16, "isotope": "39K", "quadrupole_coupling_size_MHz": 1.8, "highest_NQR_line_MHz": 0.904}, "Li": {"Vzz_1e21_V_per_m2": -0.084, "asymmetry": 0.51, "isotope": "7Li", "quadrupole_coupling_size_MHz": 0.081, "highest_NQR_line_MHz": 0.042}, "Co": {"Vzz_1e21_V_per_m2": -3.32, "asymmetry": 0.1, "isotope": "59Co", "quadrupole_coupling_size_MHz": 33.7, "highest_NQR_line_MHz": 7.22}, "Cl1": {"Vzz_1e21_V_per_m2": 9.17, "asymmetry": 0.4, "Vzz_axis": "towards a neighbouring Co", "isotope": "35Cl", "quadrupole_coupling_size_MHz": 18.1, "highest_NQR_line_MHz": 9.3}, "Cl2": {"Vzz_1e21_V_per_m2": 7.23, "asymmetry": 0.23, "Vzz_axis": "towards a neighbouring Co", "isotope": "35Cl", "quadrupole_coupling_size_MHz": 14.3, "highest_NQR_line_MHz": 7.21}, "Cl3": {"Vzz_1e21_V_per_m2": 7.15, "asymmetry": 0.39, "Vzz_axis": "towards a neighbouring Co", "isotope": "35Cl", "quadrupole_coupling_size_MHz": 14.1, "highest_NQR_line_MHz": 7.24}}}, "ground_state": {"method": "r²SCAN+U+rVV10", "program": "dft", "energy_above_hull_meV_per_atom": 67, "magnetic_order": "antiferromagnetic"}, "notes_on_the_results": {"notes": ["By Löwdin's projections, Cl1's p orbital along the axis of Vzz holds 1.80 electrons, and the two across it 1.94 each on average; Cl2's p orbital along the axis of Vzz holds 1.82 electrons, and the two across it 1.94 each on average; Cl3's p orbital along the axis of Vzz holds 1.81 electrons, and the two across it 1.93 each on average. These counts move charge from anions to cations, so they compare only between sites with like neighbours, and to about 0.03 electron. In our tests an imbalance of under 0.2 electron followed the gradient poorly.", "The remaining notes are on the crystal's structure and ground state.", "The electrons with a U may settle in several states, and this is the lowest that a search found in this cell."]}, "run_times": {"this_property": ["r²SCAN+U+rVV10 single point with electric field gradients (14 atoms, 120 k-points, spin-polarised): 69 s on 16 vCPUs (Intel Xeon).", "r²SCAN+U+rVV10 single point (14 atoms, 120 k-points, spin-polarised): 75 s on 16 vCPUs (Intel Xeon).", "Together these used 38 vCPU-minutes."]}}